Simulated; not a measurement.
{"formula": "SrSiO3", "space_group": "Pm-3m", "property": "electric field gradients and quadrupole couplings", "method": {"name": "r²SCAN", "program": "dft", "known_error": "In our tests on 74 crystals, 83 quadrupole couplings of various elements lay typically 10% from the measured ones, and within 25% four times in five, though small ones can be far off."}, "notes": ["The gradients are for atoms at rest. Vzz is the tensor's principal value of largest size. A coupling is the size of eQVzz/h, for the isotope's tabulated quadrupole moment Q (Stone, IAEA, INDC(NDS)-0833, 2021).", "The remaining notes are on the crystal's structure and ground state.", "The gap in r²SCAN is typically 20 to 30% too narrow, by our tests."], "caution": "The crystal's structure or ground state is in some doubt; see the notes after the results.", "values": {"sites": {"Sr": {"Vzz_1e21_V_per_m2": 0.0}, "Si": {"Vzz_1e21_V_per_m2": 0.0}, "O": {"Vzz_1e21_V_per_m2": 11.8, "asymmetry": 0.0, "Vzz_axis": "along ⟨100⟩ (towards a neighbouring Si)", "isotope": "17O", "quadrupole_coupling_size_MHz": 7.31, "highest_NQR_line_MHz": 2.19}}}, "structure": {"cell": {"a": 3.658}, "sites": [["Sr", "1a", 0, 0, 0], ["Si", "1b", 0.5, 0.5, 0.5], ["O", "3c", 0, 0.5, 0.5]], "relaxed_in": "r²SCAN", "starting_structure": "a guess, made by putting other elements into a known structure and scaling its cell"}, "ground_state": {"method": "r²SCAN", "program": "dft", "energy_above_hull_meV_per_atom": 278, "magnetic_order": "none"}, "notes_on_the_results": {"notes": ["Among the atoms of O, Vzz lies along 3 different directions.", "By Löwdin's projections, O's p orbital along the axis of Vzz holds 1.53 electrons, and the two across it 1.78 each on average. These counts move charge from anions to cations, so they compare only between sites with like neighbours, and to about 0.03 electron. In our tests such counts followed large changes of a gradient, but not always those of about 10%.", "The remaining notes are on the crystal's structure and ground state.", "The crystal's relaxation began in space group Pnma with 20 atoms in the primitive cell, and ended within 0.03 Å of the higher symmetry of space group Pm-3m.", "The crystal lies 278 meV per atom above another structure of this formula, a measured one (COD 2006166) in space group C2/c."]}, "run_times": {"this_property": ["r²SCAN single point with electric field gradients (5 atoms, 686 k-points): 3 s on 4 vCPUs (AMD EPYC).", "r²SCAN single point (5 atoms, 686 k-points): 2 s on 4 vCPUs (AMD EPYC).", "Together these used 20 vCPU-seconds."]}}